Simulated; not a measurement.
{"formula": "Ba2MgGe2O7", "space_group": "P-42_1m", "property": "point defect", "of": {"defect": "La on Ba's site"}, "method": {"name": "DD-RSH-CAM supercell at one k-point, with the atoms held where r²SCAN left them after a search in PBEsol, and corrected for its size", "program": "VASP 6.6.1, with our DFT code for the band gap and the permittivities, and pydefect 0.10.1 for the correction", "known_error": "Seventeen donors' levels were 0.19 eV from measured ones on average, but the six deeper than 0.1 eV were 0.4 off and the worst 1.7."}, "notes": ["Charges from +1 to −1 were calculated, in a supercell of 48 atoms whose images lie 10.1 Å apart. There, at one mean-value k-point, away from Γ, VASP relaxed eleven defect structures with PBEsol, and then, with r²SCAN, the best at each charge that the defect held. A relaxation stops, often at its first step in the second functional, once it is predicted to gain under 4 meV more in the first or 8 meV in the second, and that gain is counted. One that runs out of steps may have up to 50 meV left. The size correction (after Kumagai and Oba) uses a static permittivity of 7.7 to 8.9 by axis.", "VASP then ran DD-RSH-CAM on four of the defect's structures and on the perfect cell, with the atoms held. Those are the states that were stable in r²SCAN or might become so, with any other spin that lay lowest in PBEsol but that neither of the two could hold, and the hybrid hasn't tested any other charge. The valence-band top is the perfect cell's highest level, moved by r²SCAN's step from its k-point to the true top, and the gap of 7.7 eV is DD-RSH-CAM's by our DFT code. DD-RSH-CAM's share of exact exchange falls from 100% at short range to 34% at long range, which is the inverse of the crystal's electronic permittivity, and is half way between at 0.4 Å.", "This La has its usual valence at a charge of +1, so at −1 the last electrons may be trapped on the host's atoms beside it. Only the nearest neighbours are listed, so longer bonds may be left out.", "In our tests on nine oxides of Zn, Cd or main-group metals, DD-RSH-CAM's gap was always wider than the measured one, by 0.7 eV on average. So this gap may be too wide, and levels may lie nearer one edge or both than is given.", "The remaining notes are on the crystal's structure and ground state.", "The gap in r²SCAN is typically 20 to 30% too narrow, by our tests."], "caution": "Some of these results are doubtful; see the notes after them.", "structure": {"cell": {"a": 8.388, "c": 5.562}, "sites": [["Ba", "4e", 0.1651, 0.6651, 0.4911], ["Mg", "2a", 0, 0, 0], ["Ge", "4e", 0.3589, 0.8589, 0.0421], ["O", "2c", 0, 0.5, 0.8394], ["O", "4e", 0.3612, 0.8612, 0.7315], ["O", "8f", 0.0792, 0.1829, 0.8142]], "relaxed_in": "r²SCAN", "starting_structure": "a calculated one from the Materials Project"}, "values": {"host_band_gap_eV": 7.72, "stable_charges": [1, -1], "transition_levels": [{"charges": "+1/-1", "above_valence_band_eV": 6.59, "below_conduction_band_eV": 1.13}]}, "ground_state": {"method": "r²SCAN", "program": "our DFT code", "energy_above_hull_meV_per_atom": 0, "magnetic_order": "none"}, "notes_on_the_results": {"notes": ["As the Fermi level rises through the gap, the defect's charge goes from +1 to −1. (+1/−1) lies 6.59 eV above the valence-band top and 1.13 eV below the conduction-band bottom. It takes more than one electron at once (negative U), and there the charge 0 lies 0.75 eV higher.", "Counting from the valence-band top, the study from r²SCAN's energies, in HSE06's gap of 5.5 eV, has (+1/0) at 4.62 eV; (0/−1) at 4.73 eV. That puts (+1/0) 0.90 eV and (0/−1) 0.78 eV below HSE06's conduction-band bottom. That study's energy at a charge of 0 isn't plain r²SCAN's, whose self-interaction tends to spread a carrier. The trapped electron's energy is taken from its orbital, as calculated in the same structure without that carrier. Not all of that study's levels are settled.", "At a charge of +1, it has 8 O at 2.46 to 2.88 Å, where Ba had 8 O at 2.68 to 3.01 Å. At a charge of −1, it has 7 O at 2.14 to 2.89 Å, where Ba had 8 O at 2.68 to 3.01 Å (of which 1 O is now 3.37 Å away), and lies 0.3 Å off the site, and one O atom has moved 1.2 Å off its site.", "At a charge of −1, DD-RSH-CAM leaves a force of 1.4 eV/Å, net of any in the perfect cell, on an atom, so that state might gain up to some tenths of an eV by relaxing. With self-interaction taken out, the study in r²SCAN traps an electron 0.90 eV from the conduction-band bottom, at a charge of 0. Methods can differ by half an eV or more on such a carrier, even on one structure.", "Where La has a partly filled d or f shell, its levels are less sure, since its structures and spins come from semilocal functionals, and a hybrid too can misplace such a shell. At a charge of −1 the extra electrons spread widely from each of the search's usual starting structures that settled in PBEsol, whose conduction band lies too low. So four distorted starting structures were relaxed again at a k-point where that band lies 0.76 eV higher. The lowest structure that kept those electrons localised was relaxed in r²SCAN at the usual k-point, and kept them there too."]}, "run_times": {"this_property": ["Our DFT code, r²SCAN DFPT permittivity and Born charges with their ground state (24 atoms, 24 k-points, further k-points of its own for the field's response): 22 s on 16 vCPUs (AMD EPYC).", "Our DFT code, RPA@r²SCAN dielectric matrix at one q-point with its ground state (24 atoms, 2 k-points, 1,632 empty bands, 150 eV screening cutoff): 54 s on 16 vCPUs (AMD EPYC).", "Our DFT code, DD-RSH-CAM single point (24 atoms, 16 k-points): 83 s on 16 vCPUs (AMD EPYC).", "Our DFT code, DD-RSH-CAM's screened stand-in single point with band energies (24 atoms, 16 k-points, bands at 1 k-point): 95 s on 16 vCPUs (AMD EPYC).", "Our DFT code, r²SCAN single point (24 atoms, 24 k-points): 16 s on 4 vCPUs (AMD EPYC).", "Our DFT code, HSE06 single point with band energies (24 atoms, 16 k-points, bands at 1 k-point): 65 s on 16 vCPUs (AMD EPYC).", "Our DFT code, r²SCAN single point with band energies (24 atoms, 54 k-points, bands at 4 k-points): 25 s on 4 vCPUs (AMD EPYC).", "Our DFT code, r²SCAN DFPT Γ-point phonons, permittivity and Born charges with their ground state (24 atoms, 24 k-points, further k-points of its own for the field's response): 76 s on 16 vCPUs (AMD EPYC).", "pydefect, finite-size charge corrections, 21 runs: 2 to 3 s each on 4 vCPUs (AMD EPYC), summing to 49 s.", "Its runs, timed or not, include those on the perfect crystal, and the semilocal search for the defect's structures."]}}